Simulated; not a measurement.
{"material": "amorphous Al₀.₈Zr₀.₂O₁.₆ on GaN", "family": "amorphous insulators on GaN and silicon carbide", "design": {"channel": "GaN", "host": "Al", "guest": "Zr", "share": 0.2, "nitrogen": 0}, "what": "one cell of amorphous Al₀.₈Zr₀.₂O₁.₆", "formula": "Al36Zr9O72", "method": "Quenched from the melt with the learned potential PET-MAD, which also gave the vibrations, and relaxed with its cell in r²SCAN (our DFT code). The gap with vibrations is from one snapshot, so its difference from the gap at rest is noisy. A gap is at Γ. It passes over one filled level for every 20 anions, and up to as many empty ones that are spread over fewer than ten atoms. Our DFT code is version 0.2.0, and VASP is version 6.6.1, in our patched build r10. PET-MAD gives forces in two ways, as the gradient of its energy and by a quicker direct prediction, which needn't agree with it. This cell was quenched with the gradient, and the glasses in the method's own check against measurements with the direct forces. The optical permittivity is from r²SCAN in VASP.", "check_against_measurements": {"summary": "Barriers for holes were compared with 18 photoemission values from three groups, mostly of simple oxides on GaN. A change of insulator within one group's values was 0.63 eV off, against 1.03 eV for predicting no change, but among the metal oxides alone it was hardly better than predicting no change. Barriers for electrons failed the same check (1.6 eV off, no better than no change), and oxynitrides, the interface's own dipole and the other properties are unchecked.", "properties": {"barrier for holes": {"bar": "missed, with an error in a change of 0.63 eV, where 0.5 was allowed and predicting no change gives 1.03", "least_change_taken_as_resolved": "0.65 eV"}}, "failed": {"barrier for electrons": "an error in a change of 1.63 eV, against a bar of 0.50 and 1.60 for predicting no change"}}, "known_limit": "Against 12 measured cases on GaN and SiC, ten of this method's conduction edges were within about 0.8 eV, as often high as low. MgO's was about 3 eV too low, and that of an oxide of Al and Ti 1.5 eV too high. So a change in the barrier for electrons between insulators was no better than predicting none.", "caveats": ["By our own rule, a cell is partly crystallised if its cations' strongest Bragg peak is over half a perfect crystal's. Glassy ones have 0.15 to 0.4 of it, and some lie between.", "The hybrid's gaps of these glasses can miss those of real films by about 2 eV either way. Silica's is 9.9 eV against a measured 8.9 (Afanas'ev and Stesmans, 2000), and MgO's barriers on GaN are 2.3 eV for holes and 0.1 for electrons, against a measured 1.2 and 2.8 (Supardan and colleagues, 2019)."], "quench_ps": 14.4, "partly_crystallised": false, "density_g_cm3": 3.552, "optical_permittivity_zz": 3.06, "gap_ev": {"r2scan": 4.706, "hse06": 5.824, "dielectric_dependent_pbe0": 7.338, "dielectric_dependent_pbe0_with_vibrations": 7.202}, "cations": {"Al": {"anions_around": 4.5, "median_bond_angstrom": 1.802}, "Zr": {"anions_around": 6.333, "median_bond_angstrom": 2.15}}, "largest_force_left_ev_angstrom": 0.022, "structure_from_learned_potential": {"lattice_angstrom": [[11.148, 0.0, 0.0], [0.0, 11.148, 0.0], [0.0, 0.0, 11.148]], "sites_fractional": [["O", 0.7893, 0.7497, 0.0174], ["Al", 0.0323, 0.0281, 0.9567], ["O", 0.5297, 0.3238, 0.7961], ["O", 0.9888, 0.5115, 0.6903], ["Al", 0.0707, 0.8846, 0.1964], ["O", 0.0919, 0.181, 0.9774], ["Al", 0.4423, 0.1975, 0.7519], ["O", 0.885, 0.3589, 0.8857], ["O", 0.9522, 0.0828, 0.4998], ["Al", 0.8691, 0.8807, 0.7515], ["O", 0.5592, 0.8528, 0.6234], ["O", 0.7242, 0.1828, 0.811], ["O", 0.0193, 0.0135, 0.1128], ["O", 0.1711, 0.7487, 0.2789], ["O", 0.3916, 0.672, 0.6107], ["O", 0.156, 0.1089, 0.5924], ["O", 0.7656, 0.9435, 0.1795], ["O", 0.4952, 0.3814, 0.0989], ["Al", 0.2412, 0.127, 0.2547], ["Al", 0.1011, 0.8419, 0.7745], ["O", 0.308, 0.1648, 0.8319], ["O", 0.7099, 0.2687, 0.5674], ["O", 0.1544, 0.3014, 0.4751], ["O", 0.7522, 0.9674, 0.67], ["O", 0.3986, 0.2262, 0.6027], ["Al", 0.1147, 0.5861, 0.6336], ["Zr", 0.4883, 0.6763, 0.2056], ["O", 0.8024, 0.7449, 0.6727], ["Al", 0.7448, 0.1071, 0.1663], ["Al", 0.2732, 0.8535, 0.3489], ["O", 0.3832, 0.8291, 0.2242], ["Al", 0.3367, 0.6987, 0.7547], ["O", 0.6212, 0.6928, 0.4853], ["Al", 0.6316, 0.3942, 0.2215], ["Al", 0.4454, 0.9384, 0.1347], ["O", 0.9364, 0.3317, 0.443], ["O", 0.6766, 0.0464, 0.0163], ["Al", 0.7032, 0.8087, 0.5651], ["O", 0.148, 0.3743, 0.8157], ["Zr", 0.169, 0.6072, 0.1574], ["O", 0.4892, 0.0457, 0.7679], ["O", 0.2202, 0.4306, 0.2278], ["O", 0.189, 0.5646, 0.4971], ["Al", 0.874, 0.6123, 0.6155], ["O", 0.5727, 0.1078, 0.4728], ["Al", 0.4575, 0.0382, 0.3974], ["O", 0.3543, 0.5813, 0.1303], ["Al", 0.4754, 0.7662, 0.5115], ["O", 0.2055, 0.9725, 0.2503], ["Al", 0.6091, 0.947, 0.7396], ["Al", 0.7355, 0.5884, 0.0132], ["O", 0.7766, 0.4787, 0.6277], ["O", 0.5717, 0.5383, 0.2711], ["O", 0.7521, 0.9003, 0.441], ["O", 0.1442, 0.8697, 0.4615], ["Al", 0.0712, 0.9821, 0.5464], ["Al", 0.2105, 0.2599, 0.9082], ["O", 0.9518, 0.8339, 0.3024], ["O", 0.3836, 0.5576, 0.8481], ["O", 0.4162, 0.7942, 0.8596], ["O", 0.437, 0.4449, 0.5124], ["O", 0.2505, 0.8382, 0.7277], ["Al", 0.4939, 0.2081, 0.1903], ["Zr", 0.5056, 0.455, 0.9279], ["O", 0.3675, 0.9911, 0.014], ["O", 0.4021, 0.8999, 0.4445], ["O", 0.8517, 0.6224, 0.4496], ["Zr", 0.3285, 0.9694, 0.8485], ["O", 0.897, 0.5624, 0.9973], ["O", 0.0358, 0.5574, 0.2852], ["Al", 0.3369, 0.3876, 0.1322], ["Al", 0.5452, 0.7658, 0.937], ["Al", 0.7101, 0.8908, 0.0374], ["O", 0.9732, 0.776, 0.8436], ["O", 0.0063, 0.92, 0.675], ["O", 0.9494, 0.2682, 0.6755], ["O", 0.7043, 0.7172, 0.2634], ["O", 0.9813, 0.3494, 0.1465], ["O", 0.0544, 0.7648, 0.0883], ["Al", 0.2641, 0.1981, 0.5241], ["Al", 0.8019, 0.3856, 0.4999], ["Al", 0.6974, 0.6004, 0.375], ["Zr", 0.7645, 0.0829, 0.4838], ["O", 0.4899, 0.0513, 0.2371], ["O", 0.1453, 0.9536, 0.8836], ["O", 0.573, 0.6258, 0.0099], ["Zr", 0.034, 0.7039, 0.4052], ["O", 0.6801, 0.4861, 0.8789], ["O", 0.6521, 0.86, 0.8685], ["O", 0.8921, 0.999, 0.8833], ["O", 0.14, 0.5664, 0.9911], ["O", 0.7401, 0.4549, 0.1121], ["O", 0.0172, 0.6993, 0.5857], ["O", 0.8589, 0.1738, 0.0629], ["Al", 0.9471, 0.7115, 0.986], ["Al", 0.0219, 0.2238, 0.5436], ["Al", 0.7886, 0.1128, 0.93], ["Al", 0.997, 0.3774, 0.7728], ["O", 0.3247, 0.1313, 0.3932], ["O", 0.5062, 0.3058, 0.3154], ["O", 0.6469, 0.2339, 0.1627], ["O", 0.5575, 0.8378, 0.0808], ["O", 0.1029, 0.2001, 0.2521], ["O", 0.1971, 0.6158, 0.7604], ["O", 0.7846, 0.1279, 0.3217], ["Al", 0.7919, 0.8436, 0.2955], ["Al", 0.2282, 0.5053, 0.8788], ["O", 0.2996, 0.3778, 0.9746], ["O", 0.3356, 0.2206, 0.1603], ["Al", 0.8807, 0.4099, 0.0417], ["Zr", 0.5365, 0.306, 0.487], ["Al", 0.3482, 0.5698, 0.4931], ["Al", 0.0091, 0.1877, 0.1223], ["Zr", 0.7336, 0.348, 0.7636], ["Zr", 0.0688, 0.3769, 0.3171], ["O", 0.399, 0.6758, 0.385], ["O", 0.7069, 0.4275, 0.3829]]}, "structure_after_r2scan": {"lattice_angstrom": [[11.176, -0.113, 0.036], [-0.113, 11.074, 0.003], [0.036, 0.003, 11.124]], "sites_fractional": [["O", 0.7897, 0.7511, 0.0193], ["Al", 0.032, 0.0283, 0.9556], ["O", 0.5315, 0.3241, 0.7947], ["O", 0.9878, 0.5099, 0.6919], ["Al", 0.0693, 0.8861, 0.195], ["O", 0.0914, 0.1821, 0.9774], ["Al", 0.4429, 0.1972, 0.7497], ["O", 0.8841, 0.3573, 0.8875], ["O", 0.9538, 0.0834, 0.4975], ["Al", 0.8686, 0.8822, 0.7522], ["O", 0.5592, 0.8547, 0.623], ["O", 0.7216, 0.179, 0.8107], ["O", 0.0169, 0.0131, 0.1117], ["O", 0.1709, 0.7467, 0.2812], ["O", 0.3903, 0.6715, 0.6093], ["O", 0.156, 0.1104, 0.5945], ["O", 0.7638, 0.9448, 0.1812], ["O", 0.4961, 0.3784, 0.0961], ["Al", 0.2391, 0.1282, 0.2543], ["Al", 0.1001, 0.8432, 0.7725], ["O", 0.3089, 0.1654, 0.8311], ["O", 0.7118, 0.2678, 0.5693], ["O", 0.1564, 0.3008, 0.4735], ["O", 0.7531, 0.9671, 0.6691], ["O", 0.4004, 0.2246, 0.6008], ["Al", 0.1146, 0.5846, 0.6338], ["Zr", 0.4899, 0.6758, 0.2081], ["O", 0.8029, 0.7454, 0.6724], ["Al", 0.7433, 0.1087, 0.1674], ["Al", 0.271, 0.8564, 0.3475], ["O", 0.3799, 0.8257, 0.2225], ["Al", 0.3359, 0.6996, 0.7534], ["O", 0.6217, 0.692, 0.4883], ["Al", 0.6314, 0.3936, 0.2202], ["Al", 0.4437, 0.937, 0.1336], ["O", 0.9372, 0.334, 0.4474], ["O", 0.6758, 0.0466, 0.0176], ["Al", 0.7036, 0.8107, 0.5673], ["O", 0.1491, 0.3734, 0.8152], ["Zr", 0.1709, 0.6066, 0.1581], ["O", 0.4898, 0.0463, 0.767], ["O", 0.221, 0.431, 0.2301], ["O", 0.1887, 0.5623, 0.497], ["Al", 0.8745, 0.6127, 0.6172], ["O", 0.5738, 0.1095, 0.4703], ["Al", 0.4566, 0.0404, 0.3963], ["O", 0.3576, 0.5758, 0.1299], ["Al", 0.4766, 0.7661, 0.5104], ["O", 0.2043, 0.9723, 0.2472], ["Al", 0.6095, 0.9494, 0.7403], ["Al", 0.7358, 0.5881, 0.0126], ["O", 0.7758, 0.4791, 0.6302], ["O", 0.5731, 0.5362, 0.2701], ["O", 0.7533, 0.9015, 0.4414], ["O", 0.1435, 0.8719, 0.4605], ["Al", 0.0708, 0.9838, 0.5453], ["Al", 0.2117, 0.2594, 0.9073], ["O", 0.9514, 0.8331, 0.3014], ["O", 0.3845, 0.5586, 0.8457], ["O", 0.4159, 0.7946, 0.8588], ["O", 0.4367, 0.4432, 0.5122], ["O", 0.2496, 0.8381, 0.7269], ["Al", 0.492, 0.2096, 0.1859], ["Zr", 0.5042, 0.4555, 0.9262], ["O", 0.3676, 0.9902, 0.0135], ["O", 0.4023, 0.8986, 0.4421], ["O", 0.8513, 0.6203, 0.4498], ["Zr", 0.3282, 0.9691, 0.848], ["O", 0.8974, 0.5639, 0.9958], ["O", 0.0353, 0.5562, 0.2845], ["Al", 0.3379, 0.3915, 0.1327], ["Al", 0.5436, 0.765, 0.9362], ["Al", 0.7093, 0.8911, 0.0388], ["O", 0.9722, 0.7771, 0.8439], ["O", 0.0057, 0.9208, 0.6743], ["O", 0.9521, 0.2642, 0.6786], ["O", 0.7022, 0.7185, 0.2651], ["O", 0.9825, 0.3506, 0.1468], ["O", 0.0571, 0.7649, 0.0881], ["Al", 0.2652, 0.1991, 0.5236], ["Al", 0.8027, 0.3879, 0.5016], ["Al", 0.6952, 0.6001, 0.3764], ["Zr", 0.7657, 0.0862, 0.4842], ["O", 0.4876, 0.0519, 0.2354], ["O", 0.1445, 0.9547, 0.8825], ["O", 0.5734, 0.6248, 0.0081], ["Zr", 0.0328, 0.7032, 0.4048], ["O", 0.681, 0.4847, 0.8813], ["O", 0.6521, 0.8609, 0.8686], ["O", 0.8911, 0.9998, 0.8833], ["O", 0.1426, 0.5636, 0.993], ["O", 0.7427, 0.4561, 0.1144], ["O", 0.0189, 0.6982, 0.5861], ["O", 0.8583, 0.1748, 0.0635], ["Al", 0.9466, 0.7143, 0.9874], ["Al", 0.0242, 0.2243, 0.5455], ["Al", 0.7888, 0.1138, 0.9302], ["Al", 0.9974, 0.3756, 0.7752], ["O", 0.3226, 0.1291, 0.3926], ["O", 0.5033, 0.3053, 0.314], ["O", 0.6468, 0.2341, 0.1643], ["O", 0.5559, 0.8364, 0.0812], ["O", 0.1009, 0.1986, 0.2527], ["O", 0.1966, 0.6146, 0.761], ["O", 0.7866, 0.1314, 0.3216], ["Al", 0.7924, 0.8451, 0.2963], ["Al", 0.2295, 0.505, 0.8789], ["O", 0.3011, 0.3786, 0.9739], ["O", 0.3336, 0.2219, 0.1597], ["Al", 0.8818, 0.411, 0.0429], ["Zr", 0.5399, 0.3083, 0.4842], ["Al", 0.3477, 0.5668, 0.4926], ["Al", 0.0081, 0.1878, 0.1226], ["Zr", 0.7319, 0.3464, 0.7653], ["Zr", 0.0686, 0.3762, 0.3181], ["O", 0.4045, 0.6713, 0.3841], ["O", 0.7032, 0.4257, 0.3876]]}, "run_times": ["r²SCAN and HSE06 on the channel's crystal in our DFT code (4 atoms): 11 s on 16 vCPUs (Intel Xeon).", "melt and quench of the insulator on the channel with PET-MAD, 10 runs (294 atoms): 998 to 1,657 s each on 16 vCPUs (AMD EPYC, Intel Xeon).", "r²SCAN relaxation of the stack in our DFT code, 10 runs (384 atoms): 282 to 638 s each on 16 vCPUs (AMD EPYC, Intel Xeon).", "melt, quench and vibrations of the glass with PET-MAD, on its energy's gradient, 6 runs (117 atoms): 4,792 to 5,523 s each on 4 vCPUs (AMD EPYC).", "r²SCAN relaxation of the glass in our DFT code, 6 runs (117 atoms): 91 to 323 s each on 16 vCPUs (AMD EPYC, Intel Xeon).", "levels of the glass in our DFT code, once with HSE06 and twice with dielectric-dependent PBE0, 6 runs (117 atoms): 148 to 467 s each on 16 vCPUs (AMD EPYC, Intel Xeon)."]}